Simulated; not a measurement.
{"formula": "Cu2SiO3", "space_group": "Imm2", "property": "surface energy and band edges", "of": {"face": "(1 4 1)", "terminations": ["2 O, with Cu at 0.25 Å beneath it as cut", "O, with Cu at 0.41 Å beneath it as cut"]}, "method": {"name": "r²SCAN on a slab, with HSE06 for the band edges that are marked so", "program": "dft", "known_error": "We haven't tested such a face's values against measurement."}, "notes": ["The cut parts groups that share a corner in the crystal, and leaves the bridging O on only one of them. Such a face may bond again in a way that wasn't found, and lie much lower.", "The surface stress is rough: in our test on one face of a metal, it went from 0.8 to 1.9 N/m with the mesh and the thickness.", "The slab's two sides differ, so its energy and stress are their means, and any pair of numbers is in the order of the terminations.", "The slab is bare and stoichiometric. A learned potential (PET-OMat) chose its cut and starting positions, from which r²SCAN relaxed it, with its middle held. A reconstruction may have been missed.", "The remaining notes are on the crystal's structure and ground state.", "r²SCAN binds monovalent Cu in oxides too weakly against divalent Cu and the metal, by about 0.1 eV for each Cu atom in our test against measurement. So it makes Cu₂O unstable against CuO and Cu, though the real one is stable.", "r²SCAN puts Cu's and Ag's filled d levels too high, so such a compound's gap is typically 0.8 to 1.5 eV too narrow, and can close."], "caution": "Some of these results are doubtful; see the notes after them.", "structure": {"cell": {"a": 2.834, "b": 10.689, "c": 4.382}, "sites": [["Cu", "4d", 0, 0.278, 0], ["Si", "2a", 0, 0, 0.0418], ["O", "2b", 0, 0.5, 0.341], ["O", "4d", 0, 0.1264, 0.2458]], "relaxed_in": "r²SCAN", "starting_structure": "a guess, made by putting other elements into a known structure and scaling its cell", "slab": {"atoms": 54, "thickness_A": 16.0, "surface_cell": {"a": 5.22, "b": 7.17, "gamma": 86.3}}}, "values": {"mean_surface_energy_J_per_m2": null, "ionisation_energy_eV": null, "electron_affinity_eV": null, "mean_tensile_surface_stress_averaged_over_directions_N_per_m": 0.2, "outer_atoms_move_out_from_slab_middle_A": [{"O": {"least": 0.94, "greatest": 1.16}}, {"O": -0.25}]}, "ground_state": {"method": "r²SCAN", "program": "dft", "energy_above_hull_meV_per_atom": 231, "magnetic_order": "none"}, "notes_on_the_results": {"notes": ["Relaxed in a learned potential, the crystal would itself distort in this face's cell. That may have lowered the surface energy by up to 0.14 J/m², so it isn't given as a value. The slab's free planes may have distorted too, so its other values are less sure.", "Once relaxed, the slab seems to have an electric field inside, which tilts its levels from one face to the other. So its levels are unreliable, and aren't given as values.", "Relaxing moves Cu atoms by up to 2.4 Å, so the values are of a face that has rearranged, and may no longer end as it was cut.", "The slab has no gap, because its faces have states of their own or charge passes between them. Moments or a larger reconstruction could open a gap and lower the energy.", "The surface stress isn't converged with thickness: a thinner slab gives 0.4 N/m.", "The cut breaks 8.0 Cu–O (1.95 to 2.07 Å) and 5.4 Si–O (1.62 to 1.67 Å) bonds per nm², besides 10.7 Cu–Cu (2.68 to 2.83 Å) and 5.4 Cu–O (2.80 Å) contacts, for the two new faces together.", "Another cut of this face, which the learned potential puts about as low or lower, wasn't calculated to the end or failed a check.", "The remaining notes are on the crystal's structure and ground state.", "The crystal's relaxation moved far from the starting structure."]}, "run_times": {"this_property": ["The learned potential PET-OMat, first guess at the structure, which DFT may not use (6 atoms): 9 s on 4 vCPUs (AMD EPYC).", "The learned potential PET-OMat, screening and relaxations of candidate slabs, 4 runs (at most 128 atoms): from 94 s (1 face) to 6.7 min (14 faces) on 16 vCPUs (AMD EPYC), summing to 13 min.", "r²SCAN relaxation in a fixed cell, 8 runs (cell with vacuum): from 40 s (48 atoms, 18 k-points, 6 steps) to 3.3 min (54 atoms, 42 k-points, 10 steps) on 16 vCPUs (AMD EPYC), summing to 12 min.", "r²SCAN single point, 16 runs: from 18 s (36 atoms, 12 k-points, cell with vacuum) to 3.0 min (54 atoms, 100 k-points, cell with vacuum) on 16 vCPUs (AMD EPYC), summing to 22 min.", "r²SCAN single point, 4 runs: from 21 s (6 atoms, 540 k-points) to 52 s (48 atoms, 8 k-points, cell with vacuum) on 4 vCPUs (AMD EPYC), summing to 1.9 min.", "r²SCAN single point with band energies (72 atoms, 21 k-points, bands at 21 k-points, cell with vacuum): 95 s on 16 vCPUs (AMD EPYC).", "r²SCAN single point with band energies, 2 runs (6 atoms, bands at 1 k-point): 8 s (288 k-points) and 10 s (384 k-points) on 4 vCPUs (AMD EPYC).", "HSE06 single point (6 atoms, 288 k-points): 13 s on 16 vCPUs (AMD EPYC).", "HSE06 single point, 3 runs (cell with vacuum): from 1.8 min (36 atoms, 12 k-points) to 2.9 min (36 atoms, 16 k-points) on 16 vCPUs (AMD EPYC), summing to 6.9 min.", "Together these used 15 vCPU-hours.", "These runs were for 4 cuts of its faces together."]}}